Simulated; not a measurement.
{"material": "ZnS with Mg on 8.33% of the cation sites, stress-free", "series": ["Wurtzites with 4 Mg on cation sites, in a cell of 48 formula units, stress-free: the host changes", "ZnS with n Mg on cation sites, in a cell of 48 formula units, stress-free: the number n changes", "ZnS with 4 X on cation sites, in a cell of 48 formula units, stress-free: the element X changes"], "method": "Plane-wave PAW DFT in our DFT code, with static nuclei, in a neutral periodic cell of 48 formula units, Zn44Mg4S48. Structures were searched with the learned potential PET-MAD, which also proposed the steps, and relaxed on r²SCAN+rVV10's forces at the k-point (¼, ¼, ¼). Values in r²SCAN, PBEsol and LDA are each relaxed again in that functional, on its own lattice, and HSE06's are single points on the r²SCAN+rVV10 structures. Energies, gaps and charges are taken on four k-points that include Γ, after a search for lower electronic states, which also tries spin in the main method, and in the others if the gap is narrow. A gap is between the last filled and the first empty level there, a defect's included. The smooth cutoff is centred at 570 eV, or 510 eV in HSE06. The cell's size and c/a are free, and it keeps its hexagonal shape. The cations are in one fixed quasi-random arrangement. Coordinations are Hoppe's effective ones, with their weighted bond lengths. The dopants' and vacancies' sites aren't searched again in the reversed state, so it can differ in energy. Uniform reversal is a climbing elastic band on which the columns of atoms along c are held in step. The atoms are otherwise free. A barrier is its top over the starting state. That top wasn't tested for a second unstable direction, so a lower way may lie beside it. The polarisation is half the charge that a reversal moves along c, by Berry phases. Those phases, and the images' and the reversed state's energies, are at (¼, ¼, ¼). The steepest slope is the field along c at which the band's own path would run downhill throughout. Nothing is relaxed in a field, so it only estimates the intrinsic coercive field. Real films switch by nuclei and moving walls, at lower fields. The free path holds no atoms, and its barrier depends on the cell's size. It was searched with PET-MAD, on which its way between the saddles rests. The other methods have only the saddle that is highest in the main one.", "known_errors": ["The checks against measurements give mean differences, for r²SCAN+rVV10 unless another method is named. Our marks were set beforehand. A value's is in brackets, and changes between compositions or stresses have to be within 50% of their size, with 80% going the right way.", "The polarisation, against the remanent one of AlScN, AlBN, AlYN, AlGdN, GaScN and ZnMgO films: 7% off on 15 values (mark 10%); the changes are 37% off; 6 of 6 go the right way. This met our marks.", "The steepest slope of a uniform reversal's energy against its polarisation, in stress-free cells, against alloy films' coercive fields: 4.0 times as large on 9 values (mark 50%). This missed our marks. In clamped AlScN it's 6 times. Films switch by nuclei and moving walls.", "That slope's relative changes, against those of coercive fields: the changes are 39% off; 12 of 14 go the right way. This met our marks.", "Barriers have no measured values. Other dopants weren't checked, nor the effects of vacancies.", "VASP's r²SCAN+rVV10 differs by 1% on 6 barriers (of 228 meV per formula unit on average).", "In undoped crystals, on 24 barriers (of 409 meV per formula unit on average), the differences from the RPA are 3% for r²SCAN+rVV10, 4% for r²SCAN, 8% for PBEsol, 4% for LDA and 2% for HSE06.", "The free path is searched twice, the second time harder, and the lower sound one is kept. ", "Our DFT code warns that the Berry phases' mesh is coarse, but 2×2×4 k-points changed 7 polarisations by 0.2% at most.", "Another quasi-random arrangement of the dopants changed 12 uniform barriers by 4% on average, and 19 meV per formula unit at most."], "starting_state": {"r²SCAN+rVV10": {"a_A": 3.809, "c_A": 6.246, "c_over_a": 1.64, "mean_u": 0.3744, "least_and_most_buckling_of_a_column_A": [0.74, 0.8], "volume_per_cation_site_A3": 39.24, "by_element": {"Zn": {"coordination": 4.0, "bond_A": 2.329, "bader_charge_e": 0.97}, "Mg": {"coordination": 4.0, "bond_A": 2.415, "bader_charge_e": 1.67}, "S": {"coordination": 4.0, "bond_A": 2.335, "bader_charge_e": -1.03}}}, "gap_eV": {"r²SCAN+rVV10": 2.87, "HSE06": 3.57}}, "uniform_reversal": {"by the layered hexagonal structure": {"motion": "Each buckled layer flattens, and buckles the other way.", "barrier_meV_per_formula_unit": {"r²SCAN+rVV10": 323.6, "r²SCAN": 323.3, "PBEsol": 313.0, "LDA": 331.4, "HSE06": 311.9}, "polarisation_uC_per_cm2": {"r²SCAN+rVV10": 63.4, "r²SCAN": 62.8, "PBEsol": 63.6, "LDA": 65.2}, "steepest_slope_as_a_field_there_and_back_MV_per_cm": {"r²SCAN+rVV10": [33.2, 33.8], "r²SCAN": [29.1, 29.2], "PBEsol": [37.0, 36.6], "LDA": [39.5, 39.8]}, "reversed_state's_energy_meV_per_formula_unit": {"r²SCAN+rVV10": 0.0, "r²SCAN": 0.0, "PBEsol": 0.0, "LDA": 0.0}, "r²SCAN+rVV10": {"anions'_mean_travel_against_the_cations_A": 1.569, "effective_charge_of_an_anion_over_that_travel_e": -1.98, "images": {"charge_switched_uC_per_cm2": [0.0, 2.5, 7.4, 17.3, 31.3, 46.9, 63.4, 80.0, 95.6, 109.6, 119.5, 124.4, 126.8], "energy_meV_per_formula_unit": [0.0, 14.4, 54.5, 124.9, 217.8, 294.3, 323.9, 294.0, 216.9, 124.3, 55.1, 14.4, 0.0], "largest_force_left_eV_per_A": 0.06}}, "top": {"r²SCAN+rVV10": {"a_A": 3.966, "c_A": 5.764, "c_over_a": 1.453, "mean_u": 0.5, "least_and_most_buckling_of_a_column_A": [0.0, 0.0], "volume_per_cation_site_A3": 39.27, "by_element": {"Zn": {"coordination": 3.4, "bond_A": 2.306, "bader_charge_e": 1.0}, "Mg": {"coordination": 4.5, "bond_A": 2.487, "bader_charge_e": 1.69}, "S": {"coordination": 3.4, "bond_A": 2.319, "bader_charge_e": -1.06}}}, "gap_eV": {"r²SCAN+rVV10": 1.99, "HSE06": 2.69}}}}, "lowest_free_path_found": {"search": "PET-MAD relaxed 10 paths, towards 1 reversed state. The one that was kept, by its r²SCAN+rVV10 top, began as the route by the layered hexagonal structure, taken by single columns. It has 22 high summits in PET-MAD, of which r²SCAN+rVV10 refined 2.", "barrier_meV_per_formula_unit": {"r²SCAN+rVV10": 82.9, "r²SCAN": 76.4, "PBEsol": 76.1, "LDA": 84.7, "HSE06": 69.8}, "r²SCAN+rVV10": {"barrier_eV_per_cell": 3.98, "barrier_over_the_lowest_uniform_one": 0.26, "columns_at_the_top": {"under a fifth of the way": 15, "on their way": 1, "over four fifths of the way": 8}}, "top": {"r²SCAN+rVV10": {"a_A": 3.839, "c_A": 6.295, "c_over_a": 1.64, "mean_u": 0.4612, "least_and_most_buckling_of_a_column_A": [-0.82, 0.82], "volume_per_cation_site_A3": 40.18, "by_element": {"Zn": {"coordination": 4.0, "bond_A": 2.328, "bader_charge_e": 0.98}, "Mg": {"coordination": 4.0, "bond_A": 2.417, "bader_charge_e": 1.68}, "S": {"coordination": 3.9, "bond_A": 2.334, "bader_charge_e": -1.03}}}, "gap_eV": {"r²SCAN+rVV10": 2.84, "HSE06": 3.53}}}, "changes": {"from": "ZnS, stress-free", "the barrier to uniform reversal by the layered hexagonal structure, in meV per formula unit": {"r²SCAN+rVV10": -26.1, "r²SCAN": -25.6, "PBEsol": -28.2, "LDA": -30.2, "HSE06": -23.2, "methods_agree_on_the_sign": "yes"}, "the barrier on the lowest free path found, in meV per formula unit": {"r²SCAN+rVV10": -4.9, "r²SCAN": -4.5, "PBEsol": -4.8, "LDA": -5.4, "HSE06": -3.9, "methods_agree_on_the_sign": "yes"}, "the polarisation that reverses by the layered hexagonal structure, in μC/cm²": {"r²SCAN+rVV10": -0.8, "r²SCAN": -0.7, "PBEsol": -0.8, "LDA": -0.9, "methods_agree_on_the_sign": "yes"}}, "r²SCAN+rVV10_structure_at_the_top_by_the_layered_hexagonal_structure": {"cell_A": [[11.899, 0.0, 0.0], [0.0, 13.74, 0.0], [0.0, 0.0, 11.528]], "fractional_positions": {"Zn": "0.0040 0.9997 0.9702; 0.1702 0.2512 0.9688; 0.0016 0.1678 0.2090; 0.1648 0.4176 0.2334; 0.9934 0.0008 0.4667; 0.1601 0.2497 0.4690; 0.9993 0.1678 0.7292; 0.1635 0.4163 0.7049; 0.0036 0.4989 0.9638; 0.1705 0.7505 0.9660; 0.0038 0.6649 0.2072; 0.1653 0.9155 0.2327; 0.9930 0.4999 0.4734; 0.1596 0.7490 0.4705; 0.9982 0.6676 0.7306; 0.1633 0.9165 0.7051; 0.3331 0.9994 0.9683; 0.4965 0.2477 0.9508; 0.3324 0.1692 0.2345; 0.4983 0.4113 0.2215; 0.5066 0.2493 0.4859; 0.3297 0.1632 0.7044; 0.3326 0.5007 0.9647; 0.4969 0.7516 0.9856; 0.3302 0.6665 0.2341; 0.4987 0.9216 0.2318; 0.5057 0.7509 0.4523; 0.3331 0.6716 0.7031; 0.5018 0.9137 0.7039; 0.6636 0.9987 0.9668; 0.8335 0.2496 0.9709; 0.6650 0.1671 0.2075; 0.8338 0.4130 0.2071; 0.6734 0.0008 0.4699; 0.8330 0.2485 0.4660; 0.6704 0.1625 0.7281; 0.8349 0.4166 0.7298; 0.6651 0.5006 0.9656; 0.8341 0.7506 0.9838; 0.8352 0.9212 0.2074; 0.6721 0.4989 0.4715; 0.8359 0.7500 0.4508; 0.6696 0.6720 0.7202; 0.8353 0.9157 0.7304", "Mg": "0.3326 0.0010 0.4690; 0.5012 0.4179 0.7165; 0.3334 0.5011 0.4737; 0.6670 0.6642 0.2159", "S": "0.0018 0.0023 0.2137; 0.1666 0.2512 0.2146; 0.9983 0.1648 0.4721; 0.1562 0.4145 0.4652; 0.9999 0.0011 0.7233; 0.1669 0.2508 0.7232; 0.0008 0.1678 0.9661; 0.1699 0.4173 0.9732; 0.9983 0.4998 0.2138; 0.1668 0.7497 0.2136; 0.9981 0.6640 0.4726; 0.1556 0.9139 0.4661; 0.0002 0.5001 0.7234; 0.1655 0.7514 0.7229; 0.0004 0.6672 0.9652; 0.1696 0.9168 0.9717; 0.3312 0.0020 0.2351; 0.4982 0.2485 0.2153; 0.3330 0.1776 0.4696; 0.5095 0.4143 0.4848; 0.3323 0.9967 0.7022; 0.5004 0.2402 0.7214; 0.3327 0.1634 0.9693; 0.4973 0.4163 0.9533; 0.3356 0.4990 0.2350; 0.4921 0.7556 0.2170; 0.3332 0.6779 0.4686; 0.5104 0.9152 0.4711; 0.3247 0.5050 0.7035; 0.5020 0.7485 0.7208; 0.3345 0.6644 0.9686; 0.4969 0.9169 0.9647; 0.6664 0.9999 0.2127; 0.8343 0.2474 0.2206; 0.6679 0.1646 0.4639; 0.8330 0.4141 0.4682; 0.6681 0.9976 0.7241; 0.8323 0.2505 0.7163; 0.6663 0.1672 0.9717; 0.8339 0.4163 0.9688; 0.6642 0.4893 0.2123; 0.8426 0.7548 0.2195; 0.6691 0.6642 0.4523; 0.8333 0.9148 0.4693; 0.6754 0.5076 0.7247; 0.8340 0.7515 0.7152; 0.6663 0.6682 0.9838; 0.8342 0.9172 0.9685"}}, "run_times": ["one route's r²SCAN+rVV10 relaxations and elastic bands in our DFT code, with starts and steps from PET-MAD (96 atoms): 1,456 s on 8 vCPUs (AMD EPYC 9755).", "a search for paths with PET-MAD, and its r²SCAN+rVV10 saddles in our DFT code, 2 runs (96 atoms): 2,249 to 3,068 s each on 16 vCPUs (AMD EPYC 9755, Intel Xeon 6975P-C).", "r²SCAN+rVV10 single points in our DFT code, with a search for lower electronic states and Bader charges (96 atoms): 999 s on 8 vCPUs (AMD EPYC 9755).", "the phases, bands and saddle relaxed again in r²SCAN, in our DFT code, with steps from PET-MAD (96 atoms): 1,697 s on 8 vCPUs (AMD EPYC 9755).", "r²SCAN single points in our DFT code, with a search for lower electronic states (96 atoms): 182 s on 8 vCPUs (AMD EPYC 9755).", "the phases, bands and saddle relaxed again in PBEsol, in our DFT code, with steps from PET-MAD (96 atoms): 855 s on 8 vCPUs (AMD EPYC 9755).", "PBEsol single points in our DFT code, with a search for lower electronic states (96 atoms): 180 s on 8 vCPUs (AMD EPYC 9755).", "the phases, bands and saddle relaxed again in LDA, in our DFT code, with steps from PET-MAD (96 atoms): 1,057 s on 8 vCPUs (AMD EPYC 9755).", "LDA single points in our DFT code, with a search for lower electronic states (96 atoms): 246 s on 8 vCPUs (AMD EPYC 9755).", "HSE06 single points in our DFT code, with a search for lower electronic states (96 atoms): 71 s on one H100.", "r²SCAN+rVV10 single points in our DFT code, with a search for lower electronic states and Berry phases (96 atoms): 338 s on 8 vCPUs (AMD EPYC 9755).", "r²SCAN single points in our DFT code, with a search for lower electronic states and Berry phases (96 atoms): 315 s on 8 vCPUs (AMD EPYC 9755).", "PBEsol single points in our DFT code, with a search for lower electronic states and Berry phases (96 atoms): 237 s on 8 vCPUs (AMD EPYC 9755).", "LDA single points in our DFT code, with a search for lower electronic states and Berry phases (96 atoms): 242 s on 8 vCPUs (AMD EPYC 9755)."]}